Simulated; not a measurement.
{"formula": "Na2CuHgCl6", "space_group": "P1", "property": "orbital make-up of the electronic states", "method": {"name": "r²SCAN+U+rVV10 (U = 3 eV on Cu), with Löwdin's projections of the states", "program": "our DFT code", "known_error": "In our tests on eleven compounds of Cr to Ni, VASP's U, which acts on other orbitals than our DFT code's, gave the d states 1 to 9 points more of the valence edge, in one made the lowest empty state another band's, and moved the d states' centre up by up to 0.4 eV and the anion's p down by up to 0.6 in the five where those were compared, while another choice of orbitals often changes a share by 10 to 60% of itself."}, "notes": ["Our DFT code projects the states on free atoms' orbitals, made orthogonal by Löwdin's method, and our own script averages over energy, so counts and shares are approximate.", "A shell's centre is the mean energy of the middle 80% of its filled states, over all its element's atoms, and its marks are the means around their 10% and 90% points. Its count includes its share of the bonds, so a formally empty shell has one too.", "Energies are from the valence-band top, and states are counted down to −12 eV, or −17 for Hg 5d and Cl 3p. A shell may have gaps between its marks, so its centre is a mean and needn't be a level. Weight in a distant band can pull a mark far out, and the centre too.", "The U lowers the filled states of the shell that it acts on and raises the empty ones, so these figures depend on its size.", "The shares of the highest filled and the lowest empty state are means over any states that are degenerate with them. Those within 0.3 eV can differ, since a flatter band nearby can outweigh that state.", "The rest of the states lies in shells that aren't named, such as most elements' outer s, or in no orbital, as between the atoms. Most metals' empty p shells aren't projected on, so their neighbours' counts and shares take in part of that weight.", "These states are calculated without spin–orbit coupling, which would split Hg 5d.", "The remaining notes are on the crystal's structure and ground state.", "In our tests on five chlorides and bromides, the gap in r²SCAN with a U was up to 1.5 eV too narrow.", "r²SCAN+U+rVV10 can choose the wrong magnetic order, or give one to a crystal that really has none."], "caution": "The crystal's structure or ground state is in some doubt; see the notes after the results.", "structure": {"cell": {"a": 6.52, "b": 6.71, "c": 6.947, "alpha": 66.34, "beta": 63.98, "gamma": 63.95}, "sites": [["Na", "1a", 0, 0, 0], ["Na", "1a", 0.4654, 0.5222, 0.5268], ["Cu", "1a", 0.6787, 0.6825, 0.9426], ["Hg", "1a", 0.1876, 0.2014, 0.4152], ["Cl", "1a", 0.3215, 0.6038, 0.1646], ["Cl", "1a", 0.4063, 0.096, 0.6633], ["Cl", "1a", 0.5908, 0.8951, 0.1778], ["Cl", "1a", 0.767, 0.4398, 0.7423], ["Cl", "1a", 0.916, 0.2932, 0.226], ["Cl", "1a", 1.0149, 0.7896, 0.7192]], "relaxed_in": "r²SCAN+U+rVV10 (U = 3 eV on Cu)", "starting_structure": "a calculated one from the Alexandria database"}, "values": {"filled_shells": {"Cu 3d": {"electrons_per_atom": 9.3, "centre_eV": -3.29, "lower_mark_eV": -4.6, "upper_mark_eV": -1.5}, "Hg 5d": {"electrons_per_atom": 9.9, "centre_eV": -5.54, "lower_mark_eV": -6.2, "upper_mark_eV": -3.8}, "Cl 3p": {"electrons_per_atom": 5.6, "centre_eV": -1.76, "lower_mark_eV": -3.9, "upper_mark_eV": -0.6}}, "shares_within_0.3_eV_of_the_valence_band_top_percent": {"Cl 3p": 83, "Cu 3d": 10, "Hg 5d": 5, "the rest": 2}, "shares_within_0.3_eV_of_the_conduction_band_bottom_percent": {"Cu 3d": 52, "Cl 3p": 43, "Hg 5d": 1, "the rest": 4}, "shares_of_the_highest_filled_state_percent": {"Cl 3p": 82, "Cu 3d": 10, "Hg 5d": 6, "the rest": 2}, "shares_of_the_lowest_empty_state_percent": {"Cu 3d": 50, "Cl 3p": 43, "Hg 5d": 2, "the rest": 5}}, "ground_state": {"method": "r²SCAN+U+rVV10", "program": "our DFT code", "energy_above_hull_meV_per_atom": 39, "magnetic_order": "antiferromagnetic"}, "notes_on_the_results": {"notes": ["The remaining notes are on the crystal's structure and ground state.", "The electrons with a U may settle in several states, and this is the lowest that a search found in this cell."]}, "run_times": {"this_property": ["Our DFT code, r²SCAN+U+rVV10 single point with density of states (20 atoms, 48 k-points, 405-point k-mesh for the density of states, spin-polarised): 6.9 min on 16 vCPUs (Intel Xeon)."]}}